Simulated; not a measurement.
{"title": "Selective deposition: H₂ [hydrogen] on what RuCp₂ [bis(cyclopentadienyl)ruthenium] leaves on amorphous HfO₂ with 6.7 OH per nm²", "notation": "A star marks what is bound to the surface. Cp is cyclopentadienyl. Where an atom is called the face's, it may be the fragment's.", "series": [{"series": "Selective deposition: H₂ [hydrogen] on what RuCp₂ [bis(cyclopentadienyl)ruthenium] leaves on each surface", "what_changes": "the surface"}, {"series": "Selective deposition: H₂ [hydrogen] on what each precursor leaves on amorphous HfO₂ with 6.7 OH per nm²", "what_changes": "the precursor"}, {"series": "Selective deposition: each co-reactant on what RuCp₂ [bis(cyclopentadienyl)ruthenium] leaves on amorphous HfO₂ with 6.7 OH per nm²", "what_changes": "the co-reactant"}], "method": {"slab": "The slab was cut from a glass that the learned potential PET-MAD-S 1.6 quenched from the melt, and that r²SCAN+rVV10 relaxed to zero stress. Its lower part is held, and carries three split water molecules. That potential placed the water, and annealed the slab, and r²SCAN+rVV10 then chose among several forms. It carries the product of the fastest first reaction that was found, O–H* + RuCp₂ → O–Ru(C₅H₅)* + CpH. For this record DFT relaxed all but the 49 held atoms of the slab's 115 (Hf₂₈RuC₅H₁₈O₆₃), in a periodic cell of 11.05 by 10.82 Å at 92° (1.19 nm²) that is 30 Å high.", "dft": "Plane-wave PAW DFT, with a cutoff of 540 eV (around which the plane waves fade out), the Γ point alone, Gaussian smearing of 0.01 eV and a dipole correction. Each gas is one molecule in a box, at the same cutoff. Structures were converged on r²SCAN+rVV10's own forces, to 0.03 eV/Å unless a doubt says otherwise, by our optimiser, in which a learned potential only chooses the next point. Each energy is then a single point with a search for lower electronic states, magnetic ones included. The values in HSE06-D3(BJ), optB88-vdW, rev-vdW-DF2 and ωB97M-V are such single points on r²SCAN+rVV10's structures, and not those methods' own minima or saddles.", "search_for_poses": "The bound state is the lowest unreacted one that the searches for reactions met, so only places near the reacting sites were tried.", "search_for_reactions": "The sorts of reaction were chosen by rule, from the molecule's groups and the face's sites. Each was searched with the potential PET-MAD (PET-MAD-S 1.6, learned from r²SCAN without spin), with D3(BJ) added, from many docked starts at a few sites of each kind, by climbing from half-made bonds and by driving them. A second search with a learned potential proposed further paths. DFT followed the likeliest paths of the likeliest sorts, going by their tops and by how firmly their products are held. A product is its own path's, and a lower one may lie at another site. No barrier was searched for between the gas, the bound state and a path's own start. A lower path, or another reaction altogether, may exist.", "warnings": "The optimiser's points go through the program's interface for dynamics, which can warn of a trajectory's energy whenever the search jumps to an unrelated structure. A real change of electronic state at a given structure shows against its single point, and is then listed as a doubt.", "states": "All of these are r²SCAN+rVV10's, unless a key names another method. An atom's number is its place in the cell, and a bonded neighbour is any atom within about 1.3 times the sum of the covalent radii, which at a saddle can be a mere contact. Energies count from the surface before the step, with any arriving gas far away. An imaginary wavenumber is from DFT's curvature along a direction that the optimiser's model gave, so its size is a lower limit. A slab's gap and edges are those of the whole thin slab at its k-points, surface states and underside included, so they aren't the material's own. Where a molecule has no bound empty level, its LUMO is a state of its box. The dipole is the whole cell's, and is positive where its positive end is on top. Lists of vibrations hold the other atoms still, and so can give a smaller imaginary one. Positions are those of the molecule and the atoms that hold it, with the vacuum along +z."}, "known_errors": ["This method's transition states missed our check against measurements: r²SCAN+rVV10 put 18 of 19, mostly of small molecules on silicon and metals, lower against the gas than experiments do, and was off by 0.38 eV on average (76% of their mean size, or 3.7 decades in a rate at 250 °C), and rev-vdW-DF2 by 0.30 eV (59%). A second check judged r²SCAN+rVV10's mean errors by pass marks that we fixed beforehand. Its measurements are mostly of small molecules, and its desorptions mostly of weakly bound ones, near 200 K. The 55 free-energy barriers to desorption from metals were 22% off, mostly too high, which passes, but is no better than guessing one value for all (rev-vdW-DF2 was 30% off, mostly too low, and misses). Without Au and Ag r²SCAN+rVV10's error is 32%, which would miss. The 31 on bare oxides and graphite were 18% off, which passes (rev-vdW-DF2 was 29% off, and misses). The 20 prefactors of desorption were 1.5 decades off, mostly too high, which only just passes, but is no better than guessing one value for all. The 16 free-energy barriers to a first reaction on metals were 26% off, mostly too low, which misses (rev-vdW-DF2 was 26% off, mostly too low, and misses). The 14 free-energy barriers to a layer's decomposition on metals were 51% off, mostly too high, which misses, and is no better than guessing one value for all (rev-vdW-DF2 was 50% off, and misses). The worst was four times too high, in a perfect layer that left its fragments no free site, and 3 more layers gave no value. The 10 chances that a precursor reacts at a collision were 4.2 decades off, too high in 8, which misses, and is no better than guessing one value for all (rev-vdW-DF2 was 4.0 decades off, too high in 8, and misses). About half of those references are our estimates from the dose that saturates a face, whereas the calculation is for its best site. The 12 chances that H₂ or CH₄ reacts at a collision with a metal were 1.6 decades off, too high in 12, which passes (rev-vdW-DF2 was 1.0 decades off, too high in 10, and passes). The 43 full layers' densities were 27% off, which misses. On metals the outcome was right for 42 of 43 molecules that react on heating, and 18 of 27 that leave whole, which misses. Another 5 of its slowest cases hadn't ended. No rate was checked for a precursor of Mo, Ru or Hf, on a native oxide, or for any precursor on a layer.", "In r²SCAN+rVV10, 39 bound states moved by 0.02 eV on average (1% of the binding), and by 0.2 eV at most. The tops of 34 fastest reactions moved by 0.11 eV (11% of the barrier): four were lower by 0.1 to 0.5 eV, and three were higher, the worst by 0.8 and 1.2 eV. Once a slower reaction's top fell by 0.5 eV, which made it the fastest. Both searches share their potentials and their rules for sites, so they can miss the same path.", "Outside the rates, energies are electronic ones, extrapolated to no smearing, with no zero-point, thermal or entropy terms and no spin–orbit coupling. They hold for this slab and coverage, and the slab's size wasn't varied for this case.", "The face is one ideal slab, without steps, defects or impurities other than any that its description names, and it carries one such molecule in each cell.", "These are calculated steps on ideal slabs, and no forecast of whether or where a film grows, even where the methods agree. A rule that we built on such steps called 22 of 50 published cases of selective deposition rightly (44%), where always saying “no selectivity” gets 25."], "doubts": ["This is one patch of 1.2 nm² of one glass, whose sites differ from each other and from other patches'."], "binding": {"value": {"quantity": "adsorption energy, which is negative where it binds. With its sign turned it's the barrier to desorption, if none lies in the way of adsorption", "eV": {"r²SCAN+rVV10": -0.28, "HSE06-D3(BJ)": -0.26, "optB88-vdW": -0.19, "rev-vdW-DF2": -0.22, "ωB97M-V": -0.26}, "agreement": "The slab's 5 methods with dispersion agree on the sign, and span 0.09 eV, or 32% of r²SCAN+rVV10's value."}, "held_by": "2 bonds between its H and the face's Ru", "shortest_distances_Å": {"its H to the face's Ru": 1.72}, "its_most_stretched_bond": "H–H, by 17%", "states": {"the surface alone": {"bonded_neighbours_Å": {"Ru105": "O72 2.08, O102 2.11, C108 2.09, C110 2.09, C107 2.10, C109 2.13, C106 2.13"}, "bader_charges_e": {"Ru105": 0.88}, "gap_eV": {"r²SCAN+rVV10": 2.36, "HSE06-D3(BJ)": 3.7}, "band_edges_from_the_vacuum_eV": {"r²SCAN+rVV10": {"highest_filled": -4.41, "lowest_empty": -2.05}, "HSE06-D3(BJ)": {"highest_filled": -5.17, "lowest_empty": -1.47}}, "dipole_e_Å": 0.44}, "the free molecule": {"bonded_neighbours_Å": {"H116": "H117 0.74", "H117": "H116 0.74"}, "bader_charges_e": {"H116": 0.0, "H117": 0.0}, "homo_lumo_gap_eV": {"r²SCAN+rVV10": 10.91, "HSE06-D3(BJ)": 11.49}}, "the bound molecule": {"bonded_neighbours_Å": {"Ru105": "H116 1.72, H117 1.76, C110 2.11, C109 2.13, C106 2.16, C108 2.17, C107 2.19, O72 2.15, O102 2.17", "H116": "H117 0.87, Ru105 1.72", "H117": "H116 0.87, Ru105 1.76"}, "bader_charges_e": {"Ru105": 0.88, "H116": 0.01, "H117": -0.04, "sum over the atoms from the gas": -0.04}, "gap_eV": {"r²SCAN+rVV10": 3.04, "HSE06-D3(BJ)": 4.24}, "dipole_e_Å": 0.61}}, "vibrations": {"method": "r²SCAN+rVV10, harmonic, with imaginary wavenumbers written as negative", "moving_atoms": "H2", "zero_point_energy_less_the_reactants_eV": 0.15, "wavenumbers_per_cm": [2780, 1737, 973, 590, 458, 336]}, "positions_Å": "Ru105 6.40 3.69 18.93; H116 5.45 3.86 20.36; H117 5.04 3.23 19.94"}, "reactions": [{"sort": "scission of its H–H bond across the fragment's bond to the face", "equation": "Ru(C₅H₅)* + H₂ → RuH(C₅H₅)* + H*, with that H on an atom that held the fragment", "outcome": "All the structures that it had calculated, on any proposed path, were then linked to their near neighbours. The top that is given is the highest structure on the lowest such chain from the whole molecule to a product of this sort, perhaps at another site. That product lies at about +0.6 eV in r²SCAN+rVV10, but the products that are given are the first search's. Any doubts or notes on a saddle or a path are the first search's.", "doubts": ["Its top is the highest structure on the lowest way through all that DFT's search calculated, and may be no true saddle."], "values": [{"quantity": "barrier, from the bound molecule to the approximate top", "eV": {"r²SCAN+rVV10": 0.89, "HSE06-D3(BJ)": 0.85, "optB88-vdW": 0.9, "rev-vdW-DF2": 0.88, "ωB97M-V": 0.94}, "agreement": "The slab's 5 methods with dispersion span 0.09 eV, or 10% of r²SCAN+rVV10's value."}, {"quantity": "energy of the approximate top, from the reactants apart", "eV": {"r²SCAN+rVV10": 0.61, "HSE06-D3(BJ)": 0.58, "optB88-vdW": 0.71, "rev-vdW-DF2": 0.66, "ωB97M-V": 0.67}, "agreement": "The slab's 5 methods with dispersion agree on the sign, and span 0.13 eV, or 21% of r²SCAN+rVV10's value."}, {"quantity": "reaction energy with all the products on the surface, from the reactants apart", "eV": {"r²SCAN+rVV10": 0.57, "HSE06-D3(BJ)": 0.51, "optB88-vdW": 0.68, "rev-vdW-DF2": 0.64, "ωB97M-V": 0.55}, "agreement": "The slab's 5 methods with dispersion agree on the sign, and span 0.17 eV, or 30% of r²SCAN+rVV10's value."}], "states": [{"state": "the approximate top", "lengths_Å": {"H117–O72": 1.19, "Ru105–H116": 1.73, "H116–H117": 1.12, "Ru105–O72": 2.33}, "bonded_neighbours_Å": {"O72": "H117 1.19, Hf74 2.08, Hf55 2.16, Ru105 2.33", "Ru105": "H116 1.73, H117 1.86, C110 2.10, C106 2.11, C109 2.13, C108 2.15, C107 2.19, O102 2.22, O72 2.33", "H116": "Ru105 1.73", "H117": "O72 1.19, Ru105 1.86"}, "bader_charges_e": {"O72": -1.29, "Ru105": 0.76, "H116": -0.34, "H117": 0.43}, "gap_eV": {"r²SCAN+rVV10": 2.65, "HSE06-D3(BJ)": 3.82}, "dipole_e_Å": 0.35}, {"state": "the path's end", "is": "a minimum", "energy_eV": 0.57, "lengths_Å": {"H117–O72": 1.03, "Ru105–H116": 1.69, "H116–H117": 1.46, "Ru105–O72": 2.39}, "bonded_neighbours_Å": {"O72": "H117 1.03, Hf74 2.11, Hf55 2.20, Ru105 2.39", "Ru105": "H116 1.69, C110 2.09, C106 2.10, C109 2.13, C108 2.18, C107 2.21, O102 2.24, O72 2.39", "H116": "Ru105 1.69", "H117": "O72 1.03"}, "bader_charges_e": {"O72": -1.32, "Ru105": 0.69, "H116": -0.37, "H117": 0.56, "sum over the atoms from the gas": 0.19}, "gap_eV": {"r²SCAN+rVV10": 2.38, "HSE06-D3(BJ)": 3.42}, "dipole_e_Å": 0.15}], "vibrations_at_its_top": {"method": "r²SCAN+rVV10, harmonic, with imaginary wavenumbers written as negative", "moving_atoms": "H2O", "zero_point_energy_less_the_reactants_eV": 0.09, "wavenumbers_per_cm": [1818, 1539, 1073, 1000, 632, 510, 405, 271, -795]}, "positions_Å": {"the approximate top": "Hf55 4.21 4.64 16.73; O72 5.00 2.82 17.57; Hf74 4.94 1.35 16.10; Ru105 6.75 3.78 18.78; H116 5.52 3.08 19.78; H117 5.13 2.84 18.75", "the path's end": "Hf55 4.20 4.66 16.75; O72 4.97 2.79 17.61; Hf74 4.94 1.33 16.10; Ru105 6.77 3.81 18.81; H116 5.63 3.22 19.89; H117 5.04 2.77 18.64"}}], "other_sorts_that_were_searched": [{"sort": "transfer of its hydrogen to the fragment's C₅H₅", "equation": "Ru(C₅H₅)* + H₂ → RuH* + CpH", "outcome": "DFT followed it, but its top, its product or its rate was unsound, so its values are left out. As calculated it wasn't clearly faster than those that are given, though it might be."}], "rates": {"about": "Rates are by transition-state theory, from each named method's energies on r²SCAN+rVV10's structures, with a value for each temperature. The spread is the range of the methods' logarithms. rev-vdW-DF2 and optB88-vdW are close kin, so their agreement shows little. Gases are ideal, with their translation, rigid rotation, symmetry number and spin. Calculated vibrations are r²SCAN+rVV10's harmonic ones, of the whole molecule and of the surface's light atoms that it engages. A small imaginary one counts as real, and any under 50 cm⁻¹ is raised to that. Every site is taken to cover 0.2 nm², to match the calculated one, to ignore its neighbours and to trap each molecule that strikes it while it's empty. Desorption follows from that by detailed balance. “At once” marks a constant over kT/h, about 10¹³ s⁻¹, where this theory fails and no spread is given. A reaction's rate is how fast an unreacted site is converted for good, if that were its only reaction. A product can fall back until its by-product leaves, or until a further step uses it up, which is assumed to take a second. Only the time that a site spends unreacted is counted, so a rate can exceed that step's. The rate includes the wait for a molecule, so it can't exceed the collisions, and methods that all reach that limit may still differ on the barrier. Tunnelling, other conformers and a weakly bound molecule's free gliding are left out, so the spread isn't the whole error. These are single steps on an ideal face, and not rates of growth.", "celsius": [150, 250, 350, 450], "gas_pressure_Pa": 10, "log10_collisions_with_a_site_per_second": [5.3, 5.2, 5.2, 5.1], "the_whole_molecule": {"vibrations": "calculated", "entropy_of_adsorption_J_per_mol_K_at_250_C_and_1_bar": -123, "desorption": {"log10_rate_constant_per_second": {"r²SCAN+rVV10": ["at once", "at once", "at once", "at once"], "rev-vdW-DF2": ["at once", "at once", "at once", "at once"], "optB88-vdW": ["at once", "at once", "at once", "at once"], "HSE06-D3(BJ)": ["at once", "at once", "at once", "at once"], "ωB97M-V": ["at once", "at once", "at once", "at once"]}}, "log10_share_of_sites_taken_if_it_did_not_react": {"r²SCAN+rVV10": [-7.9, -8.4, -8.7, -9.0], "rev-vdW-DF2": [-8.7, -9.0, -9.3, -9.4], "optB88-vdW": [-9.1, -9.3, -9.5, -9.6], "HSE06-D3(BJ)": [-8.1, -8.6, -8.9, -9.1], "ωB97M-V": [-8.2, -8.6, -8.9, -9.1], "spread": [1.2, 0.9, 0.8, 0.6]}}, "reactions": [{"equation": "Ru(C₅H₅)* + H₂ → RuH(C₅H₅)* + H*, with that H on an atom that held the fragment", "note": "An approximate top stands in for its transition state, so its rate is rough. By r²SCAN+rVV10 at 150 °C its product mostly falls back, so its rate rests on the assumed further step, and would be higher if that is quicker.", "vibrations": "calculated", "over_its_transition_state_from_the_bound_molecule": {"log10_prefactor_per_second_at_250_C": 12.9, "arrhenius_activation_energy_eV_at_250_C": {"r²SCAN+rVV10": 0.84, "rev-vdW-DF2": 0.82, "optB88-vdW": 0.85, "HSE06-D3(BJ)": 0.79, "ωB97M-V": 0.88}, "log10_rate_constant_per_second": {"r²SCAN+rVV10": [2.9, 4.8, 6.1, 7.1], "rev-vdW-DF2": [3.1, 5.0, 6.2, 7.2], "optB88-vdW": [2.8, 4.7, 6.1, 7.0], "HSE06-D3(BJ)": [3.4, 5.2, 6.5, 7.4], "ωB97M-V": [2.4, 4.4, 5.8, 6.7], "spread": [1.0, 0.8, 0.7, 0.7]}}, "log10_reverse_rate_constant_per_second": {"r²SCAN+rVV10": ["at once", "at once", "at once", "at once"], "rev-vdW-DF2": ["at once", "at once", "at once", "at once"], "optB88-vdW": ["at once", "at once", "at once", "at once"], "HSE06-D3(BJ)": ["at once", 13.0, 13.1, 13.1], "ωB97M-V": [12.4, 12.5, 12.6, 12.7]}, "log10_rate_of_first_reaching_its_product_per_site_per_second": {"r²SCAN+rVV10": [-5.5, -3.9, -2.8, -2.0], "rev-vdW-DF2": [-6.3, -4.6, -3.4, -2.5], "optB88-vdW": [-6.7, -4.9, -3.7, -2.8], "HSE06-D3(BJ)": [-4.8, -3.3, -2.4, -1.7], "ωB97M-V": [-5.8, -4.2, -3.1, -2.3], "spread": [1.9, 1.6, 1.3, 1.1]}, "log10_rate_per_site_per_second": {"r²SCAN+rVV10": [-18.4, -16.9, -15.9, -15.2], "rev-vdW-DF2": [-19.3, -17.6, -16.5, -15.7], "optB88-vdW": [-19.7, -18.0, -16.8, -15.9], "HSE06-D3(BJ)": [-17.7, -16.4, -15.4, -14.8], "ωB97M-V": [-18.1, -16.7, -15.7, -15.0], "spread": [2.0, 1.6, 1.4, 1.1]}}]}, "notes_on_the_results": {"doubts": ["The fragment is taken as given. By r²SCAN+rVV10 at 250 °C and 10 Pa it forms at 10^-11.1 s⁻¹ for each site."]}, "run_times": ["r²SCAN+rVV10 relaxation, with the learned potential PET-MAD choosing the steps, 11 runs (106 to 117 atoms): 76 to 238 s each on 16 vCPUs (AMD EPYC, Intel Xeon).", "r²SCAN+rVV10 single point, with a search for lower electronic states, 19 runs (106 to 117 atoms): 163 to 725 s each on 16 vCPUs (AMD EPYC, Intel Xeon).", "r²SCAN+rVV10 relaxation of a molecule in the DFT code, with the learned potential PET-MAD choosing the steps, 2 runs (2 to 11 atoms): 13 to 45 s each on 8 vCPUs (AMD EPYC, Intel Xeon).", "r²SCAN+rVV10 single point of a molecule in the DFT code, with a search for lower electronic states, 2 runs (2 to 11 atoms): 18 to 75 s each on 8 vCPUs (AMD EPYC, Intel Xeon).", "search for the step's paths with the learned potential PET-MAD and D3(BJ), 2 runs (117 atoms): 741 to 4,111 s each on 32 vCPUs (Intel Xeon).", "first guesses at the step's saddles with the learned potential PET-MAD and D3(BJ), 2 runs (117 atoms): 212 to 285 s each on 16 vCPUs (Intel Xeon).", "searches for saddles and their ends with a learned potential, and not DFT, 5 runs (117 atoms): 3 to 138 s each on one shared H100.", "turning groups about their bonds, with no energies: 2 s on 4 vCPUs (AMD EPYC).", "checks of the proposed structures with the learned potential PET-MAD and D3(BJ) (117 atoms): 291 s on 8 vCPUs (Intel Xeon).", "r²SCAN+rVV10 search for saddles and their ends in the DFT code, with the learned potential PET-MAD choosing the steps, 3 runs (117 atoms): 1,627 to 7,475 s each on 32 vCPUs (Intel Xeon).", "anneals by molecular dynamics, and relaxations with a learned potential, and not DFT, 2 runs (106 to 117 atoms): 21 to 63 s each on one shared H100.", "rev-vdW-DF2 single point of a molecule in the DFT code, with a search for lower electronic states, 2 runs (2 to 11 atoms): 10 to 22 s each on 8 vCPUs (AMD EPYC).", "optB88-vdW single point of a molecule in the DFT code, with a search for lower electronic states, 2 runs (2 to 11 atoms): 10 to 24 s each on 8 vCPUs (AMD EPYC).", "HSE06-D3(BJ) single point of a molecule in the DFT code, with a search for lower electronic states, 2 runs (2 to 11 atoms): 9 to 27 s each on 8 vCPUs (AMD EPYC).", "ωB97M-V single point of a molecule in the DFT code, with a search for lower electronic states, 2 runs (2 to 11 atoms): 25 to 62 s each on 8 vCPUs (AMD EPYC).", "rev-vdW-DF2 single point, with a search for lower electronic states, 2 runs (115 to 117 atoms): 62 to 92 s each on 16 vCPUs (AMD EPYC).", "optB88-vdW single point, with a search for lower electronic states, 2 runs (115 to 117 atoms): 64 to 72 s each on 16 vCPUs (AMD EPYC).", "HSE06-D3(BJ) single point, with a search for lower electronic states, 2 runs (115 to 117 atoms): 458 to 496 s each on 16 vCPUs (AMD EPYC).", "ωB97M-V single point, with a search for lower electronic states, 2 runs (115 to 117 atoms): 2,979 to 3,107 s each on 16 vCPUs (AMD EPYC).", "rev-vdW-DF2 single points on 3 structures in the DFT code, with a search for lower electronic states (117 atoms): 227 s on 16 vCPUs (AMD EPYC).", "optB88-vdW single points on 3 structures in the DFT code, with a search for lower electronic states (117 atoms): 158 s on 16 vCPUs (AMD EPYC).", "HSE06-D3(BJ) single points on 3 structures in the DFT code, with a search for lower electronic states (117 atoms): 1,910 s on 16 vCPUs (Intel Xeon).", "ωB97M-V single points on 3 structures in the DFT code, with a search for lower electronic states (117 atoms): 6,455 s on 16 vCPUs (AMD EPYC).", "rev-vdW-DF2 single points on 2 structures in the DFT code, with a search for lower electronic states (117 atoms): 183 s on 16 vCPUs (AMD EPYC).", "optB88-vdW single points on 2 structures in the DFT code, with a search for lower electronic states (117 atoms): 260 s on 16 vCPUs (AMD EPYC).", "HSE06-D3(BJ) single points on 2 structures in the DFT code, with a search for lower electronic states (117 atoms): 1,253 s on 16 vCPUs (AMD EPYC).", "ωB97M-V single points on 2 structures in the DFT code, with a search for lower electronic states (117 atoms): 4,450 s on 16 vCPUs (AMD EPYC).", "r²SCAN+rVV10 force constants by finite differences in the DFT code, 5 runs (115 to 117 atoms): 95 to 271 s each on 16 vCPUs (AMD EPYC).", "r²SCAN+rVV10 force constants by finite differences in the DFT code (2 atoms): 25 s on 8 vCPUs (AMD EPYC)."]}